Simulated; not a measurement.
{"formula": "V4Ga5Al", "space_group": "P4/m", "property": "Bader charges", "method": {"name": "r²SCAN, with Bader's analysis of the density", "program": "our DFT code", "known_error": "In our tests on over 100 crystals, our DFT code's and VASP's mean charges of an element differed by 0.01 e in the median, and by about 0.3 e at most, in perchlorates, where our DFT code's match a calculation with all the electrons."}, "notes": ["Sites are numbered by element in the order of the structure's list, and are given only where an element's atoms differ by 0.05 e or more.", "A Bader charge is not an oxidation state: in a salt it's usually smaller, and in an alloy it also counts how the atoms share the space.", "Our own script averages the atoms' charges, and gives any maximum of the density on a bond between two like atoms of a non-metal or metalloid to those atoms.", "Electrons between the atoms, as in an electride, count as an atom's unless the density has a maximum there."], "caution": "The crystal's structure or ground state is in some doubt; see the notes after the results.", "values": {"mean_charges_e": {"V": 0.63, "Ga": -0.66, "Al": 0.77}, "charges_of_unlike_sites_e": {"Ga1": -0.37, "Ga2": -0.73}, "mean_basin_volumes_Å3": {"V": 12.2, "Ga": 16.8, "Al": 11.0}}, "structure": {"cell": {"a": 5.972, "c": 4.026}, "sites": [["V", "4j", 0.1993, 0.3771, 0], ["Ga", "1a", 0, 0, 0], ["Ga", "4k", 0.1063, 0.6834, 0.5], ["Al", "1d", 0.5, 0.5, 0.5]], "relaxed_in": "r²SCAN", "starting_structure": "a calculated one from the Open Quantum Materials Database"}, "ground_state": {"method": "r²SCAN", "program": "our DFT code", "energy_above_hull_meV_per_atom": 64, "magnetic_order": "antiferromagnetic"}, "notes_on_the_results": {"notes": ["The remaining notes are on the crystal's structure and ground state.", "Only some starts reach its moments, and DFT often gives such a metal moments that the real one lacks, so this one's may not be real."]}, "run_times": {"this_property": ["Our DFT code, r²SCAN single point with Bader charges (20 atoms, 300 k-points, spin-polarised): 23 s on 16 vCPUs (AMD EPYC)."]}}